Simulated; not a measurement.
{"formula": "La3N2Se", "space_group": "Cmcm", "property": "Bader charges", "method": {"name": "r²SCAN, with Bader's analysis of the density", "program": "our DFT code", "known_error": "In our tests on over 100 crystals, our DFT code's and VASP's mean charges of an element differed by 0.01 e in the median, and by about 0.3 e at most, in perchlorates, where our DFT code's match a calculation with all the electrons."}, "notes": ["Sites are numbered by element in the order of the structure's list, and are given only where an element's atoms differ by 0.05 e or more.", "A Bader charge is not an oxidation state: in a salt it's usually smaller, and in an alloy it also counts how the atoms share the space.", "Our own script averages the atoms' charges, and gives any maximum of the density on a bond between two like atoms of a non-metal or metalloid to those atoms.", "Electrons between the atoms, as in an electride, count as an atom's unless the density has a maximum there."], "caution": "The crystal's structure or ground state is in some doubt; see the notes after the results.", "structure": {"cell": {"a": 4.041, "b": 13.482, "c": 10.062}, "sites": [["La", "4c", 0, 0.0647, 0.25], ["La", "8f", 0, 0.3801, 0.0631], ["N", "4a", 0, 0, 0], ["N", "4c", 0, 0.4729, 0.25], ["Se", "4c", 0, 0.7486, 0.25]], "relaxed_in": "r²SCAN", "starting_structure": "a calculated one from the Alexandria database"}, "values": {"mean_charges_e": {"La": 1.66, "N": -1.74, "Se": -1.48}, "charges_of_unlike_sites_e": {"La1": 1.75, "La2": 1.61, "N1": -1.82, "N2": -1.66}, "mean_basin_volumes_Å3": {"La": 23.1, "N": 16.2, "Se": 35.3}}, "ground_state": {"method": "r²SCAN", "program": "our DFT code", "energy_above_hull_meV_per_atom": 59, "magnetic_order": "ferromagnetic"}, "notes_on_the_results": {"notes": ["The remaining notes are on the crystal's structure and ground state.", "The crystal lies 59 meV per atom above another structure of this formula, one from OQMD in space group P-3m1.", "DFT often gives a metal weak moments that the real one lacks, so this one's may not be real."]}, "run_times": {"this_property": ["Our DFT code, r²SCAN single point with Bader charges, 2 runs (12 atoms, 320 k-points, spin-polarised): 53 to 81 s each on 16 vCPUs (Intel Xeon)."]}}